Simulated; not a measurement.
{"material": "Au(001) on N-ended Ta₂N(11−21) (ε-Fe₂N structure)", "family": "metal films on conducting carbides and nitrides", "design": {"metal": "Au(001)", "substrate": "Ta2N(11-21):N"}, "interface": "Au(001) on N-ended Ta₂N(11−21) (ε-Fe₂N structure)", "metal_structure": "fcc", "model": "A clean film on a clean face, at 0 K. It is strained to a common cell with at least six of its atoms to a layer, and never to a smaller one or a multiple of that, even where the two lattices match, so it usually meets the face at many different sites. The work of adhesion is the work to part them, or twice the metal's surface energy if that is less. The contact angle follows from it by the Young–Dupré equation.", "method": "r²SCAN+rVV10 with PAW at 450 eV, in the DFT code. The learned potential PET-MAD searched for the face's reconstruction and the film's placing, and DFT relaxed the lowest that it found, with the ceramic's lower half held and the film's outer layers rigid. There is no dipole correction. Each material's crystal and surface energy, and an insulator's band edges, were calculated once beforehand, and aren't among this design's timed runs.", "check_against_measurements": {"summary": "The work of adhesion was compared with published wetting, mostly read at second hand (Samsonov 1980, Xiao 1996, Nicholas 1998, Frage 2002, and others). Nearly all is of liquid drops, whose works were divided by 0.78, the median ratio of the liquids' measured tensions to the calculated surface energies. Only six pairs on these crystals were scored, too few for a verdict. Changes between Ag, Cu, Co and Ni on TiN were 0.89 J/m² off, against 1.68 for predicting none. The one change of substrate was 2.7 J/m² off, against a single doubtful angle for Co on ZrN, so the least change is supported only for a change of metal. On TiN and TiC, Ag, Cu, Co and Sn came out 0.5 to 1.2 J/m² too high. Pairs that reacted in the laboratory or were disputed were left out, though some are allowed here, such as Co on TiC. The angle was not scored, and the height is unchecked. Those six are all on the rock salt structure. Two that were found later, Cu on Mo₂C and Ag on Ti₂SnC, were missed by 0.1 and 0.2 J/m². The second was calculated to wet fully, so its value is just twice silver's surface energy. The other structures are unchecked, as are films of Sb, Bi and compounds.", "properties": {"work of adhesion": {"bar": "missed, with an error in a change of 1.30 J/m² where at most 0.45 was allowed, on 4 independent changes where 8 were needed", "least_change_taken_as_resolved": "1.5 J/m²"}}}, "warnings": ["This face's ending names its highest atoms, or an ionic crystal's highest cation, which needn't make up its whole outer plane."], "work_of_adhesion_J_per_m2": 1.92, "work_to_part_J_per_m2": 1.92, "work_to_part_before_sides_relax_J_per_m2": 2.33, "work_to_part_by_PET_MAD_J_per_m2": 1.26, "given_back_as_sides_relax_J_per_m2": {"film": 0.11, "ceramic": 0.31}, "contact_angle_degrees": 68, "metal_surface_energy_J_per_m2": 1.39, "ceramic_surface_energy_mean_of_both_faces_J_per_m2": 2.89, "first_layer_above_highest_ceramic_atom_angstrom": 1.73, "first_layer_to_nearest_ceramic_atom": {"Au–Ta": {"least_angstrom": 2.85, "mean_angstrom": 2.95, "film_atoms": 12, "film_atoms_near_the_least": 12, "near_means_within_angstrom": 0.35}, "Au–N": {"least_angstrom": 2.13, "mean_angstrom": 2.64, "film_atoms": 12, "film_atoms_near_the_least": 4, "near_means_within_angstrom": 0.35}}, "in_the_top_angstrom_of_a_cell_of_the_bare_face": "4 N and 3 Ta", "area_angstrom2": 102.1, "film_principal_strains": [0.0512, -0.037], "angle_as_laid_between_film_shortest_in_plane_bond_and_face_shortest_repeat_degrees": 39.3, "k_mesh": [3, 2, 1], "crystals": ["Ta₂N is indexed in P-31m, with a = 5.279 Å, c = 4.921 Å, as DFT relaxed it. It started from the Materials Project's entry mp-1079438, which PET-MAD relaxed first."], "structure_relaxed_by_PET_MAD": {"cell_angstrom": [[-5.792, 7.075, 0.0], [-8.641, -7.075, 0.0], [0.0, 0.0, 27.096]], "elements": ["Ta", "Ta", "Ta", "Ta", "Ta", "Ta", "N", "N", "Ta", "Ta", "Ta", "Ta", "Ta", "Ta", "N", "N", "N", "N", "Ta", "Ta", "Ta", "Ta", "Ta", "Ta", "N", "N", "Ta", "Ta", "Ta", "Ta", "Ta", "Ta", "N", "N", "N", "N", "Ta", "Ta", "Ta", "Ta", "Ta", "Ta", "N", "N", "Ta", "Ta", "Ta", "Ta", "Ta", "Ta", "N", "N", "N", "N", "Ta", "Ta", "Ta", "Ta", "Ta", "Ta", "N", "N", "Ta", "Ta", "Ta", "Ta", "Ta", "Ta", "N", "N", "N", "N", "Au", "Au", "Au", "Au", "Au", "Au", "Au", "Au", "Au", "Au", "Au", "Au", "Au", "Au", "Au", "Au", "Au", "Au", "Au", "Au", "Au", "Au", "Au", "Au", "Au", "Au", "Au", "Au", "Au", "Au", "Au", "Au", "Au", "Au", "Au", "Au", "Au", "Au", "Au", "Au", "Au", "Au", "Au", "Au", "Au", "Au", "Au", "Au"], "positions_angstrom": [[-10.752, -2.985, 5.674], [-9.327, 4.09, 5.674], [-12.839, -0.51, 5.656], [-5.622, -0.51, 5.656], [-8.921, -5.29, 5.663], [-7.496, 1.785, 5.663], [-5.354, 1.575, 5.519], [-6.779, -5.5, 5.519], [-5.172, 3.654, 5.948], [-6.596, -3.421, 5.948], [-3.223, 1.327, 5.938], [-10.44, 1.327, 5.938], [-8.438, -1.02, 5.875], [-7.014, 6.055, 5.875], [-8.677, -3.132, 5.5], [-7.253, 3.943, 5.5], [-12.303, -2.165, 6.831], [-5.086, -2.165, 6.831], [-5.487, 1.43, 7.822], [-6.912, -5.645, 7.822], [-8.816, -3.296, 7.852], [-7.391, 3.779, 7.852], [-10.763, -0.922, 7.803], [-3.546, -0.922, 7.803], [-8.65, -1.154, 7.96], [-1.434, -1.154, 7.96], [-1.248, 0.986, 8.215], [-8.465, 0.986, 8.215], [-5.119, 5.686, 8.199], [-6.543, -1.389, 8.199], [-3.157, 3.332, 8.212], [-4.582, -3.743, 8.212], [-12.25, -0.181, 9.187], [-5.033, -0.181, 9.187], [-8.388, -4.898, 9.187], [-6.963, 2.177, 9.187], [-8.789, -1.282, 10.163], [-1.576, -1.298, 10.157], [-3.561, 1.08, 10.179], [-10.786, 1.076, 10.191], [-5.499, 3.388, 10.194], [-6.934, -3.677, 10.188], [-3.378, 3.175, 10.411], [-4.802, -3.897, 10.383], [-11.756, -1.804, 10.503], [-4.555, -1.795, 10.494], [-9.884, -4.209, 10.614], [-8.459, 2.88, 10.617], [-6.541, 0.535, 10.513], [-13.748, 0.532, 10.502], [-8.218, -2.883, 13.601], [-6.81, 4.228, 13.602], [-10.232, -0.504, 11.52], [-3.032, -0.494, 11.5], [-3.575, 2.99, 12.605], [-10.766, 2.993, 12.542], [-5.495, 5.347, 12.619], [-6.911, -1.736, 12.636], [-1.482, 0.649, 12.506], [-8.71, 0.616, 12.569], [-6.614, 0.362, 12.641], [-13.833, 0.361, 12.635], [-6.391, 2.466, 12.8], [-7.792, -4.629, 12.772], [-4.566, 0.114, 12.92], [-11.775, 0.097, 12.916], [-9.9, -2.221, 12.811], [-8.492, 4.86, 12.769], [-3.065, 1.314, 13.55], [-10.317, 1.357, 13.55], [-12.067, -1.988, 12.671], [-4.844, -1.991, 12.673], [-9.361, -0.736, 15.22], [-7.311, 1.162, 15.29], [-4.93, 2.672, 15.255], [-11.304, -2.763, 15.284], [-7.265, -3.112, 15.531], [-5.301, -1.175, 15.416], [-2.977, 0.307, 15.512], [-9.352, -5.111, 15.202], [-11.376, 1.697, 15.444], [-9.242, 3.56, 15.239], [-6.919, 5.234, 15.513], [-13.258, -0.324, 15.41], [-11.273, -0.52, 17.443], [-9.216, 1.354, 17.419], [-7.033, 3.076, 17.448], [-4.78, 4.736, 17.43], [-9.399, -2.825, 17.456], [-7.33, -0.949, 17.44], [-5.127, 0.791, 17.478], [-2.879, 2.459, 17.452], [-7.464, -5.196, 17.496], [-5.324, -3.367, 17.499], [-3.166, -1.633, 17.509], [-0.942, 0.103, 17.502], [-9.278, -0.747, 19.546], [-7.118, 1.021, 19.546], [-4.957, 2.79, 19.546], [-11.438, -2.516, 19.546], [-7.347, -3.106, 19.546], [-5.187, -1.337, 19.546], [-3.026, 0.432, 19.546], [-9.507, -4.874, 19.546], [-11.209, 1.611, 19.546], [-9.048, 3.38, 19.546], [-6.888, 5.148, 19.546], [-13.369, -0.158, 19.546], [-11.323, -0.452, 21.596], [-9.163, 1.316, 21.596], [-7.003, 3.085, 21.596], [-4.843, 4.854, 21.596], [-9.393, -2.811, 21.596], [-7.232, -1.042, 21.596], [-5.072, 0.727, 21.596], [-2.912, 2.495, 21.596], [-7.462, -5.169, 21.596], [-5.302, -3.4, 21.596], [-3.141, -1.632, 21.596], [-0.981, 0.137, 21.596]]}, "structure_relaxed_by_DFT": {"cell_angstrom": [[-5.792, 7.075, 0.0], [-8.641, -7.075, 0.0], [0.0, 0.0, 27.096]], "elements": ["Ta", "Ta", "Ta", "Ta", "Ta", "Ta", "N", "N", "Ta", "Ta", "Ta", "Ta", "Ta", "Ta", "N", "N", "N", "N", "Ta", "Ta", "Ta", "Ta", "Ta", "Ta", "N", "N", "Ta", "Ta", "Ta", "Ta", "Ta", "Ta", "N", "N", "N", "N", "Ta", "Ta", "Ta", "Ta", "Ta", "Ta", "N", "N", "Ta", "Ta", "Ta", "Ta", "Ta", "Ta", "N", "N", "N", "N", "Ta", "Ta", "Ta", "Ta", "Ta", "Ta", "N", "N", "Ta", "Ta", "Ta", "Ta", "Ta", "Ta", "N", "N", "N", "N", "Au", "Au", "Au", "Au", "Au", "Au", "Au", "Au", "Au", "Au", "Au", "Au", "Au", "Au", "Au", "Au", "Au", "Au", "Au", "Au", "Au", "Au", "Au", "Au", "Au", "Au", "Au", "Au", "Au", "Au", "Au", "Au", "Au", "Au", "Au", "Au", "Au", "Au", "Au", "Au", "Au", "Au", "Au", "Au", "Au", "Au", "Au", "Au"], "positions_angstrom": [[-10.752, -2.985, 5.674], [-9.327, 4.09, 5.674], [-12.839, -0.51, 5.656], [-5.622, -0.51, 5.656], [-8.921, -5.29, 5.663], [-7.496, 1.785, 5.663], [-5.354, 1.575, 5.519], [-6.779, -5.5, 5.519], [-5.172, 3.654, 5.948], [-6.596, -3.421, 5.948], [-3.223, 1.327, 5.938], [-10.44, 1.327, 5.938], [-8.438, -1.02, 5.875], [-7.014, 6.055, 5.875], [-8.677, -3.132, 5.5], [-7.253, 3.943, 5.5], [-12.303, -2.165, 6.831], [-5.086, -2.165, 6.831], [-5.487, 1.43, 7.822], [-6.912, -5.645, 7.822], [-8.816, -3.296, 7.852], [-7.391, 3.779, 7.852], [-10.763, -0.922, 7.803], [-3.546, -0.922, 7.803], [-8.65, -1.154, 7.96], [-1.434, -1.154, 7.96], [-1.248, 0.986, 8.215], [-8.465, 0.986, 8.215], [-5.119, 5.686, 8.199], [-6.543, -1.389, 8.199], [-3.157, 3.332, 8.212], [-4.582, -3.743, 8.212], [-12.25, -0.181, 9.187], [-5.033, -0.181, 9.187], [-8.388, -4.898, 9.187], [-6.963, 2.177, 9.187], [-8.803, -1.284, 10.141], [-1.592, -1.297, 10.128], [-3.546, 1.077, 10.154], [-10.766, 1.072, 10.18], [-5.487, 3.392, 10.182], [-6.914, -3.679, 10.172], [-3.379, 3.185, 10.445], [-4.802, -3.893, 10.409], [-11.754, -1.79, 10.513], [-4.553, -1.782, 10.506], [-9.888, -4.181, 10.586], [-8.464, 2.906, 10.579], [-6.537, 0.554, 10.521], [-13.745, 0.548, 10.512], [-8.188, -2.821, 13.578], [-6.786, 4.285, 13.576], [-10.232, -0.494, 11.503], [-3.031, -0.479, 11.47], [-3.569, 3.03, 12.634], [-10.728, 3.013, 12.568], [-5.48, 5.413, 12.645], [-6.872, -1.696, 12.644], [-1.531, 0.675, 12.502], [-8.742, 0.619, 12.572], [-6.627, 0.378, 12.639], [-13.852, 0.404, 12.628], [-6.441, 2.502, 12.786], [-7.864, -4.576, 12.728], [-4.58, 0.147, 12.867], [-11.801, 0.146, 12.878], [-9.886, -2.196, 12.799], [-8.466, 4.878, 12.737], [-3.103, 1.329, 13.543], [-10.357, 1.363, 13.553], [-12.059, -1.938, 12.655], [-4.814, -1.953, 12.641], [-9.39, -0.709, 15.222], [-7.394, 1.263, 15.216], [-4.953, 2.687, 15.255], [-11.242, -2.846, 15.215], [-7.277, -3.123, 15.493], [-5.396, -1.111, 15.328], [-2.962, 0.244, 15.4], [-9.308, -5.159, 15.149], [-11.381, 1.7, 15.418], [-9.292, 3.636, 15.183], [-6.899, 5.204, 15.499], [-13.222, -0.389, 15.336], [-11.286, -0.538, 17.372], [-9.236, 1.356, 17.356], [-7.03, 3.064, 17.384], [-4.763, 4.709, 17.352], [-9.409, -2.836, 17.375], [-7.363, -0.936, 17.347], [-5.138, 0.775, 17.384], [-2.882, 2.412, 17.359], [-7.484, -5.21, 17.412], [-5.33, -3.372, 17.414], [-3.191, -1.633, 17.409], [-0.962, 0.106, 17.409], [-9.304, -0.769, 19.402], [-7.143, 1.0, 19.402], [-4.983, 2.769, 19.402], [-11.464, -2.537, 19.402], [-7.373, -3.127, 19.402], [-5.212, -1.358, 19.402], [-3.052, 0.41, 19.402], [-9.533, -4.896, 19.402], [-11.234, 1.59, 19.402], [-9.074, 3.358, 19.402], [-6.914, 5.127, 19.402], [-13.395, -0.179, 19.402], [-11.349, -0.474, 21.452], [-9.189, 1.295, 21.452], [-7.029, 3.063, 21.452], [-4.868, 4.832, 21.452], [-9.418, -2.832, 21.452], [-7.258, -1.064, 21.452], [-5.098, 0.705, 21.452], [-2.938, 2.474, 21.452], [-7.488, -5.19, 21.452], [-5.327, -3.422, 21.452], [-3.167, -1.653, 21.452], [-1.007, 0.116, 21.452]]}, "run_times": ["search of a film's placings with PET-MAD (120 atoms): 121 s on 16 vCPUs (AMD EPYC).", "r²SCAN+rVV10 relaxation of a slab, 5 runs (48 to 120 atoms): 41 to 469 s each on 16 vCPUs (AMD EPYC, Intel Xeon)."]}